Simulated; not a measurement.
{"series": "Al0.75Sc0.25N with n Zn on cation sites and n O on anion sites, in a cell of 48 formula units, stress-free", "what_changes": "the number n", "about": "These values are gathered from the members' own records, and the series may have further members that aren't given here. A pair of members is compared in the methods that have both. The methods disagree on it if two put it in opposite orders, each by more than any stated margin, and it's otherwise too close to tell if one is within that margin. Signs are counted likewise. A percentage is null where the mean size is within the margin. Agreement between methods doesn't show that they're right.", "quantities": [{"quantity": "the rock salt phase's energy over the wurtzite phase's, in meV per formula unit", "methods_and_checks": ["DFT, from structures that the learned potential PET-MAD proposed. Each semilocal functional has its own relaxations, and any other method is a single point on those of r²SCAN+rVV10. Rock salt's cations are always quasi-random. The nearest checks against measurements follow, for r²SCAN+rVV10. The dopant's share past which rock salt is lower than wurtzite, against where it first appears in films: 33% off on 4 values (mark 25%). This missed our marks. It's 49% against 35 to 40% in AlScN, 37% against 58% in ZnMgO, and 19% against 30% in AlCrN."], "members": [{"member": "n = 0 (Al36Sc12N48)", "r²SCAN+rVV10": 157.7, "r²SCAN": 202.4, "PBEsol": 74.5, "LDA": 53.4, "HSE06": 160.3}, {"member": "n = 1 (Al35Sc12ZnN47O)", "r²SCAN+rVV10": 165.7, "r²SCAN": 210.4, "PBEsol": 85.3, "LDA": 64.3, "HSE06": 170.4}, {"member": "n = 2 (Al34Sc12Zn2N46O2)", "r²SCAN+rVV10": 178.1, "r²SCAN": 223.0, "PBEsol": 99.2, "LDA": 78.2, "HSE06": 185.3}, {"member": "n = 4 (Al32Sc12Zn4N44O4)", "r²SCAN+rVV10": 178.9, "r²SCAN": 224.1, "PBEsol": 106.5, "LDA": 85.2, "HSE06": 191.4}], "agreement": {"margin": 2.0, "all methods": {"on_each_member's_sign": {"agree": 4, "disagree": 0}, "on_each_pair's_order": {"agree": 5, "disagree": 0, "too_close_to_tell": 1}}, "r²SCAN against r²SCAN+rVV10": {"on_each_member's_sign": {"agree": 4, "disagree": 0}, "on_each_pair's_order": {"agree": 5, "disagree": 0, "too_close_to_tell": 1}, "mean_difference": 44.9, "mean_absolute_difference_as_percent_of_the_mean_size": 26.4, "mean_absolute_difference_in_changes_between_members_as_percent_of_their_mean_size": 2.2}, "PBEsol against r²SCAN+rVV10": {"on_each_member's_sign": {"agree": 4, "disagree": 0}, "on_each_pair's_order": {"agree": 5, "disagree": 0, "too_close_to_tell": 1}, "mean_difference": -78.7, "mean_absolute_difference_as_percent_of_the_mean_size": 46.3, "mean_absolute_difference_in_changes_between_members_as_percent_of_their_mean_size": 44.6}, "LDA against r²SCAN+rVV10": {"on_each_member's_sign": {"agree": 4, "disagree": 0}, "on_each_pair's_order": {"agree": 5, "disagree": 0, "too_close_to_tell": 1}, "mean_difference": -99.8, "mean_absolute_difference_as_percent_of_the_mean_size": 58.7, "mean_absolute_difference_in_changes_between_members_as_percent_of_their_mean_size": 43.8}, "HSE06 against r²SCAN+rVV10": {"on_each_member's_sign": {"agree": 4, "disagree": 0}, "on_each_pair's_order": {"agree": 5, "disagree": 0, "too_close_to_tell": 1}, "mean_difference": 6.75, "mean_absolute_difference_as_percent_of_the_mean_size": 4.0, "mean_absolute_difference_in_changes_between_members_as_percent_of_their_mean_size": 42.4}}}, {"quantity": "the wurtzite phase's gap, in eV", "methods_and_checks": ["DFT, from structures that the learned potential PET-MAD proposed. Each semilocal functional has its own relaxations, and any other method is a single point on those of r²SCAN+rVV10. The gap counts a defect's level. The nearest checks against measurements follow. The HSE06 gap, against AlScN, AlBN, AlYN and ZnMgO films: 12% off on 13 values (mark 10%); the changes are 39% off; 7 of 8 go the right way. This missed our marks."], "members": [{"member": "n = 0 (Al36Sc12N48)", "r²SCAN+rVV10": 3.93, "r²SCAN": 3.97, "PBEsol": 3.43, "LDA": 3.4, "HSE06": 4.81}, {"member": "n = 1 (Al35Sc12ZnN47O)", "r²SCAN+rVV10": 3.75, "r²SCAN": 3.78, "PBEsol": 3.3, "LDA": 3.26, "HSE06": 4.69}, {"member": "n = 2 (Al34Sc12Zn2N46O2)", "r²SCAN+rVV10": 3.54, "r²SCAN": 3.57, "PBEsol": 3.12, "LDA": 3.08, "HSE06": 4.49}, {"member": "n = 4 (Al32Sc12Zn4N44O4)", "r²SCAN+rVV10": 3.45, "r²SCAN": 3.48, "PBEsol": 3.04, "LDA": 2.98, "HSE06": 4.42}], "agreement": {"margin": 0.03, "all methods": {"on_each_member's_sign": {"agree": 4, "disagree": 0}, "on_each_pair's_order": {"agree": 6, "disagree": 0}}, "r²SCAN against r²SCAN+rVV10": {"on_each_member's_sign": {"agree": 4, "disagree": 0}, "on_each_pair's_order": {"agree": 6, "disagree": 0}, "mean_difference": 0.0325, "mean_absolute_difference_as_percent_of_the_mean_size": 0.9, "mean_absolute_difference_in_changes_between_members_as_percent_of_their_mean_size": 1.8}, "PBEsol against r²SCAN+rVV10": {"on_each_member's_sign": {"agree": 4, "disagree": 0}, "on_each_pair's_order": {"agree": 6, "disagree": 0}, "mean_difference": -0.445, "mean_absolute_difference_as_percent_of_the_mean_size": 12.1, "mean_absolute_difference_in_changes_between_members_as_percent_of_their_mean_size": 18.2}, "LDA against r²SCAN+rVV10": {"on_each_member's_sign": {"agree": 4, "disagree": 0}, "on_each_pair's_order": {"agree": 6, "disagree": 0}, "mean_difference": -0.488, "mean_absolute_difference_as_percent_of_the_mean_size": 13.3, "mean_absolute_difference_in_changes_between_members_as_percent_of_their_mean_size": 13.9}, "HSE06 against r²SCAN+rVV10": {"on_each_member's_sign": {"agree": 4, "disagree": 0}, "on_each_pair's_order": {"agree": 6, "disagree": 0}, "mean_difference": 0.935, "mean_absolute_difference_as_percent_of_the_mean_size": 25.5, "mean_absolute_difference_in_changes_between_members_as_percent_of_their_mean_size": 17.0}}}, {"quantity": "the barrier to uniform reversal by the layered hexagonal structure, in meV per formula unit", "methods_and_checks": ["DFT, from structures that the learned potential PET-MAD proposed. Each semilocal functional has its own relaxations, and any other method is a single point on those of r²SCAN+rVV10. A barrier is its top over the starting state, so it leaves out the larger climb from any lower structure on the way. Barriers have no measured values. The nearest checks against measurements follow, for r²SCAN+rVV10. The steepest slope of a uniform reversal's energy against its polarisation, in stress-free cells, against alloy films' coercive fields: 4.0 times as large on 9 values (mark 50%). This missed our marks. In clamped AlScN it's 6 times. Films switch by nuclei and moving walls. That slope's relative changes, against those of coercive fields: the changes are 39% off; 12 of 14 go the right way. This met our marks."], "members": [{"member": "n = 0 (Al36Sc12N48)", "r²SCAN+rVV10": 117.4, "r²SCAN": 126.8, "PBEsol": 85.4, "LDA": 79.8, "HSE06": 115.3}, {"member": "n = 1 (Al35Sc12ZnN47O)", "r²SCAN+rVV10": 128.3, "r²SCAN": 137.6, "PBEsol": 95.8, "LDA": 90.4, "HSE06": 126.9}, {"member": "n = 2 (Al34Sc12Zn2N46O2)", "r²SCAN+rVV10": 132.5, "r²SCAN": 142.3, "PBEsol": 99.5, "LDA": 93.8, "HSE06": 131.3}, {"member": "n = 4 (Al32Sc12Zn4N44O4)", "r²SCAN+rVV10": 134.4, "r²SCAN": 143.9, "PBEsol": 103.0, "LDA": 97.4, "HSE06": 134.4}], "agreement": {"margin": 2.0, "all methods": {"on_each_member's_sign": {"agree": 4, "disagree": 0}, "on_each_pair's_order": {"agree": 5, "disagree": 0, "too_close_to_tell": 1}}, "r²SCAN against r²SCAN+rVV10": {"on_each_member's_sign": {"agree": 4, "disagree": 0}, "on_each_pair's_order": {"agree": 5, "disagree": 0, "too_close_to_tell": 1}, "mean_difference": 9.5, "mean_absolute_difference_as_percent_of_the_mean_size": 7.4, "mean_absolute_difference_in_changes_between_members_as_percent_of_their_mean_size": 2.9}, "PBEsol against r²SCAN+rVV10": {"on_each_member's_sign": {"agree": 4, "disagree": 0}, "on_each_pair's_order": {"agree": 5, "disagree": 0, "too_close_to_tell": 1}, "mean_difference": -32.2, "mean_absolute_difference_as_percent_of_the_mean_size": 25.1, "mean_absolute_difference_in_changes_between_members_as_percent_of_their_mean_size": 9.6}, "LDA against r²SCAN+rVV10": {"on_each_member's_sign": {"agree": 4, "disagree": 0}, "on_each_pair's_order": {"agree": 5, "disagree": 0, "too_close_to_tell": 1}, "mean_difference": -37.8, "mean_absolute_difference_as_percent_of_the_mean_size": 29.5, "mean_absolute_difference_in_changes_between_members_as_percent_of_their_mean_size": 9.8}, "HSE06 against r²SCAN+rVV10": {"on_each_member's_sign": {"agree": 4, "disagree": 0}, "on_each_pair's_order": {"agree": 5, "disagree": 0, "too_close_to_tell": 1}, "mean_difference": -1.18, "mean_absolute_difference_as_percent_of_the_mean_size": 0.9, "mean_absolute_difference_in_changes_between_members_as_percent_of_their_mean_size": 11.8}}}, {"quantity": "the barrier on the lowest free path found, in meV per formula unit", "methods_and_checks": ["DFT, from structures that the learned potential PET-MAD proposed. Each semilocal functional has its own relaxations, and any other method is a single point on those of r²SCAN+rVV10. A barrier is its top over the starting state, so it leaves out the larger climb from any lower structure on the way. On a free path the rows of atoms needn't reverse in step, so its barrier depends on the cell's size. The main method is r²SCAN+rVV10. The other methods have only the saddle that is highest in the main one. Barriers have no measured values. The nearest checks against measurements follow, for r²SCAN+rVV10. The steepest slope of a uniform reversal's energy against its polarisation, in stress-free cells, against alloy films' coercive fields: 4.0 times as large on 9 values (mark 50%). This missed our marks. In clamped AlScN it's 6 times. Films switch by nuclei and moving walls. That slope's relative changes, against those of coercive fields: the changes are 39% off; 12 of 14 go the right way. This met our marks."], "members": [{"member": "n = 0 (Al36Sc12N48)", "r²SCAN+rVV10": 75.2, "r²SCAN": 73.2, "PBEsol": 71.4, "LDA": 73.4, "HSE06": 72.3}, {"member": "n = 1 (Al35Sc12ZnN47O)", "r²SCAN+rVV10": 77.8, "r²SCAN": 76.0, "PBEsol": 73.6, "LDA": 75.4, "HSE06": 75.2}, {"member": "n = 2 (Al34Sc12Zn2N46O2)", "r²SCAN+rVV10": 76.5, "r²SCAN": 74.4, "PBEsol": 72.6, "LDA": 74.3, "HSE06": 73.0}, {"member": "n = 4 (Al32Sc12Zn4N44O4)", "r²SCAN+rVV10": 82.0, "r²SCAN": 79.0, "PBEsol": 76.9, "LDA": 80.0, "HSE06": 77.4}], "agreement": {"margin": 2.0, "all methods": {"on_each_member's_sign": {"agree": 4, "disagree": 0}, "on_each_pair's_order": {"agree": 3, "disagree": 0, "too_close_to_tell": 3}}, "r²SCAN against r²SCAN+rVV10": {"on_each_member's_sign": {"agree": 4, "disagree": 0}, "on_each_pair's_order": {"agree": 4, "disagree": 0, "too_close_to_tell": 2}, "mean_difference": -2.22, "mean_absolute_difference_as_percent_of_the_mean_size": 2.9, "mean_absolute_difference_in_changes_between_members_as_percent_of_their_mean_size": 17.1}, "PBEsol against r²SCAN+rVV10": {"on_each_member's_sign": {"agree": 4, "disagree": 0}, "on_each_pair's_order": {"agree": 4, "disagree": 0, "too_close_to_tell": 2}, "mean_difference": -4.25, "mean_absolute_difference_as_percent_of_the_mean_size": 5.5, "mean_absolute_difference_in_changes_between_members_as_percent_of_their_mean_size": 19.4}, "LDA against r²SCAN+rVV10": {"on_each_member's_sign": {"agree": 4, "disagree": 0}, "on_each_pair's_order": {"agree": 3, "disagree": 0, "too_close_to_tell": 3}, "mean_difference": -2.1, "mean_absolute_difference_as_percent_of_the_mean_size": 2.7, "mean_absolute_difference_in_changes_between_members_as_percent_of_their_mean_size": 9.2}, "HSE06 against r²SCAN+rVV10": {"on_each_member's_sign": {"agree": 4, "disagree": 0}, "on_each_pair's_order": {"agree": 4, "disagree": 0, "too_close_to_tell": 2}, "mean_difference": -3.4, "mean_absolute_difference_as_percent_of_the_mean_size": 4.4, "mean_absolute_difference_in_changes_between_members_as_percent_of_their_mean_size": 30.4}}}, {"quantity": "the polarisation that reverses by the layered hexagonal structure, in μC/cm²", "methods_and_checks": ["DFT, from structures that the learned potential PET-MAD proposed. Each semilocal functional has its own relaxations, and any other method is a single point on those of r²SCAN+rVV10. The nearest checks against measurements follow, for r²SCAN+rVV10. The polarisation, against the remanent one of AlScN, AlBN, AlYN, AlGdN, GaScN and ZnMgO films: 7% off on 15 values (mark 10%); the changes are 37% off; 6 of 6 go the right way. This met our marks."], "members": [{"member": "n = 0 (Al36Sc12N48)", "r²SCAN+rVV10": 116.9, "r²SCAN": 117.3, "PBEsol": 115.6, "LDA": 116.6}, {"member": "n = 1 (Al35Sc12ZnN47O)", "r²SCAN+rVV10": 117.3, "r²SCAN": 117.5, "PBEsol": 116.1, "LDA": 117.2}, {"member": "n = 2 (Al34Sc12Zn2N46O2)", "r²SCAN+rVV10": 116.2, "r²SCAN": 116.5, "PBEsol": 115.2, "LDA": 116.2}, {"member": "n = 4 (Al32Sc12Zn4N44O4)", "r²SCAN+rVV10": 113.3, "r²SCAN": 113.6, "PBEsol": 112.4, "LDA": 113.3}], "agreement": {"margin": 0.3, "all methods": {"on_each_member's_sign": {"agree": 4, "disagree": 0}, "on_each_pair's_order": {"agree": 5, "disagree": 0, "too_close_to_tell": 1}}, "r²SCAN against r²SCAN+rVV10": {"on_each_member's_sign": {"agree": 4, "disagree": 0}, "on_each_pair's_order": {"agree": 5, "disagree": 0, "too_close_to_tell": 1}, "mean_difference": 0.3, "mean_absolute_difference_as_percent_of_the_mean_size": 0.3, "mean_absolute_difference_in_changes_between_members_as_percent_of_their_mean_size": 4.7}, "PBEsol against r²SCAN+rVV10": {"on_each_member's_sign": {"agree": 4, "disagree": 0}, "on_each_pair's_order": {"agree": 6, "disagree": 0}, "mean_difference": -1.1, "mean_absolute_difference_as_percent_of_the_mean_size": 0.9, "mean_absolute_difference_in_changes_between_members_as_percent_of_their_mean_size": 11.0}, "LDA against r²SCAN+rVV10": {"on_each_member's_sign": {"agree": 4, "disagree": 0}, "on_each_pair's_order": {"agree": 6, "disagree": 0}, "mean_difference": -0.1, "mean_absolute_difference_as_percent_of_the_mean_size": 0.1, "mean_absolute_difference_in_changes_between_members_as_percent_of_their_mean_size": 7.9}}}]}